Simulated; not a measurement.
{"formula": "LiSrNiF6", "space_group": "P-31c", "property": "lattice thermal conductivity", "of": {"temperature_K": 600}, "method": {"name": "the phonons' Boltzmann equation with three-phonon, four-phonon and isotope scattering but none by spins, and wave-like tunnelling between branches, on forces from r²SCAN+U", "program": "The DFT code, phono3py 4.13 and FourPhonon 1.3, with our own scripts for the force constants", "known_error": "In our tests near 300 K, some in PBEsol, crystals that were too anharmonic for this method or had imaginary modes came out at 0.3 to 4 times the measured value."}, "notes": ["The crystal is taken as perfectly ordered, and any mixing of its elements on one kind of site, as in a solid solution, would usually lower the conductivity, and greatly if their masses differ widely.", "The forces are those of the antiferromagnetic state that was calculated, at 0 K. Heat that the spins carry is left out, and so is their scattering of phonons. That scattering would lower the lattice's part, above all where the spins are disordered. In our test at 300 K, MnF₂, MnO and MnTe, and NiO and Fe₂O₃ with a U, came out at 0.7 to 1.4 times their measured conductivities, but Cr₂O₃ at 3.4 times.", "Wavevectors q are in the reciprocal axes of the conventional cell.", "The remaining notes are on the crystal's structure and ground state.", "In our tests on five chlorides and bromides, the gap in r²SCAN with a U was up to 1.5 eV too narrow. We have tested no fluoride, whose gap may be several eV too narrow.", "r²SCAN+U can choose the wrong magnetic order, or give one to a crystal that really has none."], "caution": "Some of these results are doubtful; see the notes after them.", "values": {"conductivity_W_per_m_K": null}, "structure": {"cell": {"a": 5.15, "c": 10.383}, "sites": [["Li", "2c", "1/3", "2/3", 0.25], ["Sr", "2b", 0, 0, 0], ["Ni", "2d", "2/3", "1/3", 0.25], ["F", "12i", 0.0171, 0.3755, 0.6466]], "relaxed_in": "r²SCAN+U (U = 2.4 eV on Ni)", "starting_structure": "a calculated one from the Materials Project"}, "ground_state": {"method": "r²SCAN+U", "program": "dft", "energy_above_hull_meV_per_atom": 27, "magnetic_order": "antiferromagnetic", "kind_of_order_is_decided_in_this_method": false}, "notes_on_the_results": {"notes": ["Those differ slightly, which adds to the error of any difference between the runs, and can by itself fail a check.", "The conductivity isn't settled, since in displacements as large as thermal motion's at 600 K the cubic forces are 31.0% of the harmonic ones, and we trust force constants of the lattice at rest only up to 30%. The fitted force constants give no imaginary phonon.", "Its phonons' widths are on average 19.7% of their frequencies, counting none as over 100%, where we trust this perturbation theory only up to 8%. The solution itself came to 1.21 W/(m K), as a mean over directions. That and the figures below may be far off, and count as no values. In our tests, crystals that were too anharmonic mostly came out at 0.4 to 0.9 times their measured conductivities, but CuI at 4 times. The force constants were fitted to the forces in 76 randomly displaced supercells, with Born charges found by perturbation theory with PBEsol+U, on the crystal as relaxed in that, with a U of 6.2 eV on Ni.", "By direction, the solution came to 1.21 W/(m K) in the plane of a and b, and 1.21 along c.", "The heat capacity is 2.99 MJ/(m³ K). In displacements as large as classical thermal motion's, the cubic forces are 31% of the harmonic ones. The strongest bonds set that figure, which says little of a loosely held atom. Over all the modes, most of which carry little heat, the phonons' widths are on average 19.7% of their frequencies. Four-phonon collisions make 20% of the scattering of those that carry the heat.", "Half of the heat is carried by phonons below 49 cm⁻¹, and nine tenths below 150, in a spectrum that reaches 577. Half is carried by free paths of over 4.5 nm, in modes that hold 0.57% of the heat capacity. Half is carried by phonons that are faster than 3.0 km/s, and half by those that live longer than 1.4 ps. These medians follow whichever modes still carry the heat, so more scattering can raise them.", "By frequency, in steps of 50 cm⁻¹ from zero, the shares of the heat are 52, 31, 7, 3, 2 and 1%, with 5% above 300. By branch, counted from the lowest at each wavevector, the first 6 carry 20, 28, 20, 6, 4 and 2%, and the other 48 together 20%.", "These are the 8 modes with the largest shares of the heat on this mesh of 405 wavevectors, each with its number of equivalent wavevectors, its frequency, speed and lifetime, and their joint share: branch 2 at q = (1/9, 0, 1/5), ×12, 28 cm⁻¹, 3.9 km/s, 3.6 ps, 8.2%; branch 1 at q = (1/9, 0, 1/5), ×12, 24 cm⁻¹, 3.1 km/s, 4.5 ps, 6.2%; branch 3 at q = (1/9, 0, 0), ×6, 41 cm⁻¹, 4.7 km/s, 2.9 ps, 6.0%; branch 2 at q = (1/9, 0, 0), ×6, 31 cm⁻¹, 3.5 km/s, 4.6 ps, 5.2%; branch 3 at q = (1/9, 0, 1/5), ×12, 55 cm⁻¹, 4.6 km/s, 1.6 ps, 5.2%; branch 2 at q = (1/9, 0, 2/5), ×12, 47 cm⁻¹, 3.5 km/s, 1.9 ps, 2.8%; branch 3 at q = (0, 0, 1/5), ×2, 31 cm⁻¹, 4.7 km/s, 5.0 ps, 2.6%; branch 2 at q = (2/9, 0, 1/5), ×12, 52 cm⁻¹, 3.7 km/s, 1.4 ps, 2.2%. The modes nearest Γ also stand for the longer waves that the mesh misses, so their shares, and those of the lowest frequencies, depend on the mesh. The four-phonon rates are sampled at random, so the lifetime and share of a mode that is scattered mostly that way can be far off.", "It would be 12% higher without four-phonon scattering, the same with one isotope of each element, and the same by relaxation times. Tunnelling between modes gives 55% of it, or 0.67 W/(m K), which is left out of the shares of the heat above. Our own correction for the longest sound waves, which phono3py's mesh samples poorly, gives 7% of the conductivity. In grains of 100 nm, whose walls scatter every phonon, it is 1.17 W/(m K), or 97% as much. That includes 0.67 W/(m K) of tunnelling, which was calculated again with the walls' scattering added to the modes' widths. Of the heat in those grains, tunnelling aside, half is carried below 51 cm⁻¹ and nine tenths below 158, and the lowest three branches carry 66%. Tunnelling isn't calculated again for the mean values without four-phonon scattering and with one isotope of each element, but is held at 0.67 W/(m K).", "By the fitted force constants, the lowest optical mode at Γ is 73 cm⁻¹, moving the atoms mostly perpendicular to c, with 70% of its kinetic energy on F and 27% on Ni; and the lowest mode of the waves that double the cell, at M, is 19 cm⁻¹, moving the atoms mostly perpendicular to c, with 46% of its kinetic energy on Sr and 42% on F. Under 40 cm⁻¹ the fit can be off by tens of cm⁻¹, and can hide a weak instability. A mode can be low because its atoms are heavy, so these shares needn't show which atom is held most loosely.", "At 600 K its phonons are strongly damped. Heat then also shifts their frequencies, which is left out, and can change the value by a third or more.", "In its harmonic spectrum, by frozen waves, a mode at Γ or on the zone's boundary is too soft, beside the calculation's noise, to be sure of its frequency or that it's real.", "The remaining notes are on the crystal's structure and ground state.", "Another structure of this formula, one from the Materials Project in space group Cc, which starts out like the crystal and relaxes to a lower minimum that is 2% smaller in volume, lies 12 meV per atom below the crystal.", "The magnetic order is undecided, since the lowest states are too close to rank with confidence.", "The gap depends on the order: in r²SCAN+U and on the same k-points, another state, with a net moment of 3.0 μB per formula unit, has a gap that is 0.07 eV narrower."]}, "run_times": {"this_property": ["Drawing of randomly displaced supercells: 2 s on 4 vCPUs (AMD EPYC).", "r²SCAN+U single point, 67 runs (spin-polarised): from 30 s (54 atoms, 2×2×2 k-mesh) to 7.3 min (90 atoms, 12 k-points) on 16 vCPUs (AMD EPYC), summing to 2.9 h.", "r²SCAN+U single point, 2 runs (72 atoms, 2×2×2 k-mesh, spin-polarised): 2.2 to 4.0 min each on 32 vCPUs (AMD EPYC).", "r²SCAN+U single point, with its SCF unconverged, 7 runs (90 atoms, spin-polarised): from 14 min (2×2×2 k-mesh) to 17 min (8 k-points) on 16 vCPUs (AMD EPYC), summing to 1.8 h.", "r²SCAN+U single point, 8 runs (spin-polarised): from 16 min (72 atoms, 2×2×2 k-mesh) to 55 min (90 atoms, 2×2×2 k-mesh) on 32 vCPUs (AMD EPYC), summing to 4.6 h.", "r²SCAN+U single point, 5 runs (spin-polarised): from 16 min (54 atoms, 16 k-points) to 30 min (72 atoms, 8 k-points) on 16 vCPUs (AMD EPYC), summing to 2.1 h.", "PBEsol+U single point, 4 runs (18 atoms, spin-polarised): from 8 s (32 k-points, light settings) to 29 s (196 k-points) on 4 vCPUs (AMD EPYC), summing to 63 s.", "PBEsol+U search for the lowest filling of the orbitals, 2 runs (18 atoms, 12 k-points, spin-polarised, light settings): 6 s to 3.8 min each on 4 vCPUs (AMD EPYC).", "PBEsol+U relaxation (18 atoms, 48 k-points, spin-polarised, 5 steps): 20 s on 4 vCPUs (AMD EPYC).", "PBEsol+U single point with band energies, 3 runs (18 atoms, 196 k-points, spin-polarised): from 15 s (bands at 21 k-points) to 18 s (bands at 36 k-points) on 16 vCPUs (AMD EPYC), summing to 49 s.", "PBEsol+U DFPT permittivity and Born charges with their ground state (18 atoms, 75 k-points, 144-point k-mesh for the field's response in a reduced basis, spin-polarised): 3.2 min on 16 vCPUs (AMD EPYC).", "phono3py and FourPhonon, phonon Boltzmann transport with three-phonon scattering and randomly sampled four-phonon processes, after a fit of force constants to given forces (18 atoms, 405 three-phonon q-points): 4.1 min on 16 vCPUs (AMD EPYC).", "Together these used 260 vCPU-hours."]}}